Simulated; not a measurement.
{"formula": "La6Ag5Al", "space_group": "Cmmm", "property": "electric field gradients and quadrupole couplings", "method": {"name": "r²SCAN", "program": "dft", "known_error": "In our tests on 74 crystals, 83 quadrupole couplings of various elements lay typically 10% from the measured ones, and within 25% four times in five, though small ones can be far off."}, "notes": ["The gradients are for atoms at rest. Vzz is the tensor's principal value of largest size. A coupling is the size of eQVzz/h, for the isotope's tabulated quadrupole moment Q (Stone, IAEA, INDC(NDS)-0833, 2021). A site's number counts its element's sites in the structure's order."], "caution": "Some of these results are doubtful; see the notes after them.", "structure": {"cell": {"a": 5.348, "b": 16.142, "c": 7.733}, "sites": [["La", "4k", 0, 0, 0.2447], ["La", "8n", 0, 0.3322, 0.2537], ["Ag", "2b", 0.5, 0, 0], ["Ag", "4i", 0, 0.1682, 0], ["Ag", "4j", 0, 0.1557, 0.5], ["Al", "2c", 0.5, 0, 0.5]], "relaxed_in": "r²SCAN", "starting_structure": "a calculated one from the Alexandria database"}, "values": {"sites": {"La1": {"Vzz_1e21_V_per_m2": 1.11, "asymmetry": 0.03, "isotope": "139La", "quadrupole_coupling_size_MHz": 5.54, "highest_NQR_line_MHz": 1.19}, "La2": {"Vzz_1e21_V_per_m2": -2.91, "asymmetry": 0.31, "isotope": "139La", "quadrupole_coupling_size_MHz": 14.5, "highest_NQR_line_MHz": 3.07}, "Ag1": {"Vzz_1e21_V_per_m2": 3.07, "asymmetry": 0.86}, "Ag2": {"Vzz_1e21_V_per_m2": -1.45, "asymmetry": 0.23}, "Ag3": {"Vzz_1e21_V_per_m2": 0.95, "asymmetry": 0.22}, "Al": {"Vzz_1e21_V_per_m2": -0.63, "asymmetry": 0.91, "Vzz_axis": "along c", "isotope": "27Al", "quadrupole_coupling_size_MHz": 2.22, "highest_NQR_line_MHz": 0.596}}}, "ground_state": {"method": "r²SCAN", "program": "dft", "energy_above_hull_meV_per_atom": 20, "magnetic_order": "none"}, "notes_on_the_results": {"notes": ["By Löwdin's projections, Al's p orbital along the axis of Vzz holds 0.82 electrons, and the two across it 0.80 each on average. These counts move charge from anions to cations, so they compare only between sites with like neighbours, and to about 0.03 electron. In our tests an imbalance of under 0.2 electron followed the gradient poorly.", "At La1, La2, Ag1, Ag2 and Ag3, a coarser mesh of k-points may change the gradient by up to a quarter, or by 0.04 × 10²¹ V/m² where it is small.", "Where the asymmetry is near 1, Vzz's sign and axis say little."]}, "run_times": {"this_property": ["r²SCAN single point with electric field gradients, 2 runs (12 atoms): 12 s (270 k-points) and 19 s (560 k-points) on 16 vCPUs (AMD EPYC).", "r²SCAN single point (12 atoms, 270 k-points): 19 s on 16 vCPUs (AMD EPYC).", "Together these used 13 vCPU-minutes."]}}